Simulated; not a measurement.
{"formula": "Ca2YSc", "space_group": "P4mm", "property": "electric field gradients and quadrupole couplings", "method": {"name": "r²SCAN", "program": "dft", "known_error": "In our tests on 74 crystals, none a known magnet or with a U, 83 quadrupole couplings lay typically 10% from the measured ones, but small ones can be far off, and in four salts with nearly degenerate d orbitals Fe's Mössbauer splittings were mostly 1.6 to 3 times too large."}, "notes": ["The gradients are for atoms at rest. Vzz is the tensor's principal value of largest size. A coupling is the size of eQVzz/h, for the isotope's tabulated quadrupole moment Q (Stone, IAEA, INDC(NDS)-0833, 2021). A site's number counts its element's sites in the structure's order.", "The gradients are those of the magnetic state, whose order, uneven filling of the orbitals or slight distortion can give a site a gradient or an asymmetry that the structure's symmetry forbids. Where it makes a site's atoms differ, the largest is given. An NQR line leaves out the hyperfine field of that order, which would split it.", "The remaining notes are on the crystal's structure and ground state.", "r²SCAN can give a metal moments that are too large, or that the real one lacks, and can choose the wrong order."], "caution": "Some of these results are doubtful; see the notes after them.", "structure": {"cell": {"a": 3.779, "c": 9.902}, "sites": [["Ca", "1a", 0, 0, 0], ["Ca", "1b", 0.5, 0.5, 0.2961], ["Y", "1a", 0, 0, 0.5686], ["Sc", "1b", 0.5, 0.5, 0.7641]], "relaxed_in": "r²SCAN", "starting_structure": "a calculated one from the Alexandria database"}, "values": {"sites": {"Ca1": {"Vzz_1e21_V_per_m2": -0.62, "asymmetry": 0.0, "isotope": "43Ca", "quadrupole_coupling_size_MHz": 0.615, "highest_NQR_line_MHz": 0.132}, "Ca2": {"Vzz_1e21_V_per_m2": -0.6, "asymmetry": 0.0, "isotope": "43Ca", "quadrupole_coupling_size_MHz": 0.591, "highest_NQR_line_MHz": 0.127}, "Y": {"Vzz_1e21_V_per_m2": 2.19, "asymmetry": 0.0}, "Sc": {"Vzz_1e21_V_per_m2": 2.26, "asymmetry": 0.0, "Vzz_axis": "along c", "isotope": "45Sc", "quadrupole_coupling_size_MHz": 12.0, "highest_NQR_line_MHz": 2.57}}}, "ground_state": {"method": "r²SCAN", "program": "dft", "energy_above_hull_meV_per_atom": 104, "magnetic_order": "ferromagnetic"}, "notes_on_the_results": {"notes": ["At Ca1, Ca2 and Y, a coarser mesh of k-points may change the gradient by up to a quarter, or by 0.04 × 10²¹ V/m² where it is small."]}, "run_times": {"this_property": ["r²SCAN single point with electric field gradients, 2 runs (4 atoms, spin-polarised): 34 s (2,700 k-points) and 76 s (7,056 k-points) on 16 vCPUs (AMD EPYC)."]}}